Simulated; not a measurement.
{"material": "amorphous Bi₆₈Pb₃₂ oxide", "nominal_atomic_percent": {"Bi": 29.06, "O": 57.26, "Pb": 13.68}, "how_its_cells_were_made": "The learned potential PET-MAD-S 1.6 cooled 6 melts of about 102 atoms (starting temperature 4000 to 4400 K) at 88 to 97 K/ps, with its pressure corrected to DFT's, to 45% of their starting temperature, and then to 300 K in a few ps. VASP, in r²SCAN+rVV10 without spin, then relaxed each glass's atoms and volume at 0 K. Springs kept the hot anions from pairing. So fast a quench leaves more disorder than a real glass has, and the composition may really crystallise or unmix.", "cell": "Number 6 of 6. One cell's values scatter about the glass's.", "atoms_in_the_cell": {"Bi": 30, "O": 59, "Pb": 14}, "structure": {"method": "A learned potential's quench, last relaxed in r²SCAN+rVV10 by our DFT code.", "cubic_cell_side_angstrom": 12.923, "positions_angstrom": {"Bi": [[12.2, 6.63, 0.44], [2.76, 7.16, 6.77], [1.69, 11.62, 0.3], [1.9, 4.73, 12.01], [3.21, 10.93, 10.2], [7.81, 6.4, 11.6], [11.36, 9.95, 1.33], [12.18, 6.5, 4.86], [7.36, 2.0, 1.97], [9.61, 3.14, 12.52], [9.87, 9.05, 11.28], [6.15, 9.64, 0.42], [8.37, 7.73, 2.43], [4.44, 1.66, 5.06], [5.26, 5.78, 1.07], [5.07, 8.33, 3.76], [1.55, 0.34, 3.39], [7.74, 8.43, 6.41], [9.28, 10.76, 4.07], [0.12, 3.7, 2.4], [8.19, 1.47, 5.4], [9.23, 11.18, 7.82], [11.5, 7.94, 7.86], [4.99, 11.84, 3.03], [3.9, 2.66, 1.77], [5.9, 3.21, 8.06], [2.71, 8.36, 1.0], [0.62, 5.12, 8.34], [4.92, 0.0, 12.7], [8.92, 12.38, 12.33]], "O": [[6.54, 6.69, 3.53], [0.34, 3.88, 0.15], [6.61, 7.68, 10.35], [3.78, 7.1, 2.55], [12.68, 1.19, 4.18], [7.84, 10.0, 12.0], [3.42, 4.66, 0.8], [6.09, 0.4, 5.55], [2.69, 5.36, 7.8], [3.33, 12.83, 4.72], [12.15, 5.64, 2.29], [8.36, 0.19, 7.51], [5.92, 5.49, 11.88], [12.72, 8.33, 1.57], [12.07, 8.96, 10.78], [3.63, 12.52, 1.57], [6.78, 9.16, 2.6], [4.39, 9.21, 9.79], [8.16, 4.2, 11.18], [0.26, 12.06, 11.74], [10.34, 8.26, 0.22], [5.26, 11.21, 11.54], [4.06, 6.27, 5.24], [11.36, 10.56, 3.63], [5.34, 1.24, 2.95], [9.36, 9.75, 2.12], [11.09, 2.92, 2.17], [2.88, 12.82, 11.99], [1.45, 6.57, 0.05], [1.36, 10.15, 9.41], [0.27, 0.82, 1.34], [7.55, 10.49, 6.68], [7.56, 3.04, 3.83], [10.36, 11.33, 6.06], [7.48, 2.92, 6.73], [1.31, 6.71, 5.31], [12.07, 8.73, 6.06], [4.57, 4.09, 3.25], [9.29, 8.5, 7.71], [8.73, 12.49, 10.28], [2.4, 2.22, 3.42], [6.67, 1.7, 9.26], [4.6, 1.75, 7.43], [4.31, 7.52, 12.81], [0.51, 5.46, 10.39], [10.08, 2.57, 5.02], [7.28, 7.37, 0.57], [5.95, 3.16, 0.96], [0.77, 7.25, 8.22], [8.01, 1.77, 12.27], [10.57, 0.95, 12.74], [10.52, 10.91, 11.95], [12.45, 4.34, 4.65], [6.22, 11.75, 1.2], [4.12, 9.74, 2.29], [2.57, 10.0, 12.07], [11.56, 6.06, 6.9], [8.63, 3.72, 1.37], [8.88, 8.75, 4.69]], "Pb": [[11.17, 0.73, 2.4], [12.47, 10.8, 5.53], [2.67, 5.42, 3.68], [6.24, 3.11, 11.53], [6.03, 4.89, 4.77], [12.07, 2.54, 5.87], [8.87, 1.53, 9.31], [6.6, 9.96, 9.97], [12.71, 1.36, 12.12], [12.33, 11.09, 10.01], [4.48, 7.04, 10.53], [5.93, 12.75, 7.71], [9.69, 4.22, 3.47], [1.19, 8.09, 10.42]]}}, "density": {"method": "The volume that VASP's r²SCAN+rVV10 gave after the learned potential's quench.", "known_error": "It was 4% from the measured density (root mean square) in 45 oxide glasses and dense films.", "g_per_cm3": 7.78}, "thermal_conductivity": {"method": "Calculated by the harmonic theory of Allen and Feldman, in r²SCAN+rVV10 without spin, by our plane-wave PAW DFT code. That relaxed the cell's atoms again at its volume, to 0.003 eV/Å, and found its force constants by perturbation theory, at 500 eV and Γ. They were interpolated to 4×4×4 wavevectors, with the long-ranged forces of the Born charges. A mode's diffusivity sums its couplings to the others by the heat flux, and we gave that sum's delta function a Gaussian's standard deviation of 0.63 meV, which is four spacings of the lower half of the modes. The modes have Bose–Einstein statistics, and the structure is frozen at every temperature. Anharmonicity, the long free paths of sound waves, any electrons' heat and a film's interfaces are left out.", "known_error": "It usually reads low, and it failed its check on films. For about 55 bulk oxide glasses at room temperature, it gave a median 0.8 of the measured value, and 0.65 to 1.1 for eight in ten. About a quarter of those were measured as diffusivities, which we multiplied by our own heat capacities. For 19 oxide and nitride films the median was 0.8 too, but that range was 0.5 to 1.6, and it predicted the changes between one laboratory's films no better than assuming none. In–Zn and In–Ga–Zn oxides read 0.45 to 0.75, and no oxide of Hf or Zr could be checked. Other temperatures are nearly unchecked, and the cold values can be much lower still, as Si₃N₄'s was at 100 K.", "cautions": ["Some of these results are doubtful; see the notes after them."], "at_300_k_w_per_m_k": 0.337, "along_x_y_and_z_at_300_k_w_per_m_k": [0.369, 0.345, 0.296], "by_temperature_w_per_m_k": {"100 K": 0.188, "150 K": 0.246, "200 K": 0.289, "250 K": 0.317, "300 K": 0.337, "400 K": 0.36, "500 K": 0.372, "600 K": 0.379}, "notes_on_the_results": {"cautions": ["In this cell, some interpolated modes away from Γ are imaginary, and are left out."]}}, "dielectric_response": {"method": "Perturbation theory in r²SCAN+rVV10 by our DFT code, on a shifted 2×2×2 mesh, with the ions' part from the harmonic modes at Γ. One soft mode can dominate that part in a cell.", "known_error": "These weren't themselves checked against measurements. In 356 oxide cells both constants were a median 2% above those of a method in VASP, whose static constant erred by about 25% against measured oxides. That one was 1.6 to 1.8 times too high for five of nine films with much La or Zr, and only 0.4 to 0.6 of the four highest measured constants, those of Nb₂O₅, SrTa₂O₆, LaLuO₃ and a bismuth borate.", "electronic_dielectric_constant": 4.78, "static_dielectric_constant": 25.0, "mean_born_charges_e": {"Bi": 3.58, "O": -2.46, "Pb": 2.7}}, "run_times": ["r²SCAN+rVV10 relaxation, perturbation theory with a field and Allen–Feldman sums in our DFT code (103 atoms): 2,420 s on 16 vCPUs (AMD EPYC)."]}